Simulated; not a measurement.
{"step": "CH3N* → CH3* + N*", "face": "Ir(111)", "about": "Part of a network of reactions for the thermal atomic layer deposition of Ir on itself. The slab was cut from the crystal at rev-vdW-DF2's lattice (a = 3.859 Å), and is 11.1 Å thick, with its lowest 67% of atoms held. In rev-vdW-DF2's tests of this slab with Cl, CO and an adatom, a finer k-mesh than the energies' moved an energy of adsorption by up to 0.02 eV (1.0%), a wider cell (where the site was the same) by 0.05 eV (2.3%), and more held layers by 0.06 eV (2.9%), where the percentages are of those energies' mean size.", "method": "Plane-wave PAW DFT in our DFT code. rev-vdW-DF2 made the structures and vibrations, from starts that learned potentials proposed, and r²SCAN+rVV10, optB88-vdW and RPBE are single points on those structures. optB88-vdW is close kin to rev-vdW-DF2, so their agreement shows little, and RPBE has no dispersion, so it binds large fragments too weakly. A star marks what is adsorbed. Each fragment is alone in its cell on a clean face, where a film that grows is crowded and rough. Energies are electronic, with no zero-point energy unless they say so. The slab is Ir96, with its lowest 64 atoms held, in a cell of 1.03 nm² by 27.5 Å, with a dipole correction. Its k-mesh is 2×2 shifted for structures and 3×3 shifted for energies, which are extrapolated from a Gaussian smearing of 0.2 eV. Each energy had a search for lower electronic states. rev-vdW-DF2's also tested for a magnet, and the other methods have spin only where it found one. Wavenumbers are with the slab held still, so by the reduced mass the stretch of a bond to one of its atoms is too low, by up to about half where that atom is much the lighter. Reactants and products are each at their lowest found, and apart, from runs that aren't among those timed here. Atoms count as bonded within 1.22 times the sum of their covalent radii plus 0.1 Å, and hollows of different stacking aren't told apart.", "search": "The learned potential PET-MAD began 18 scans and 40 guesses with the bonds half made, and refined the lowest, which it also tried at 24 other places. Another learned potential climbed from 32 copies of the lowest tops. DFT tried 2 of the lowest paths, and a lower one may exist. Moves between sites and conformers are taken to be faster than the step. One calculator jumped between all these structures, which is the likely cause of any warning on its trajectory's energy.", "known_errors": ["Against 15 barriers of small molecules on Ru, Rh, Ir and NiAl, derived from measurements (three are those of functionals that match molecular beams, one of them RPBE), the mean absolute error was 0.41 eV (46% of the mean size) in rev-vdW-DF2, 0.50 (55%) in r²SCAN+rVV10, 0.35 (39%) in optB88-vdW and 0.16 (18%) in RPBE. On average rev-vdW-DF2 put the 7 from the gas 0.56 eV (77%) too low, the 5 splittings on the surface 0.29 eV (31%) too low and the 3 recombinations 0.28 eV (22%) too high. In rev-vdW-DF2, 29 differences between them of over 0.2 eV (0.87 on average) were 58% off, and 86% had the right sign. So rev-vdW-DF2 missed our pass mark (0.2 eV and 25%, with differences under 50% off and 85% right in sign). RPBE met it. Trends between faces are barely tested. No measured case had a halogen, a precursor or a large ligand, or was on Mo or a silicide.", "A random 162 steps were searched again on PET-MAD alone, about three times as hard and from another seed. In rev-vdW-DF2 its top was over 0.1 eV lower (about 14% of a typical barrier) in 24, and that much higher in 11. Only 10 of the lower ones were converged saddles that lead to the products, and those were at most 0.5 eV lower.", "As a test of the program alone, VASP made r²SCAN+rVV10 single points on the same structures for 1099 steps of smaller fragments without spin. Its barriers differed from our DFT code's by a mean 0.004 eV (0.6% of their mean size), and by at most 0.03."], "outcome": "The top is a saddle that was converged on DFT's forces, with a negative curvature along its mode. DFT relaxations from its two sides gave the structures before and after it. Those could stop at 0.05 eV/Å, so either may be a shelf and no true minimum.", "top_above_the_reactants_eV": {"rev-vdW-DF2": 1.76, "r²SCAN+rVV10": 1.79, "optB88-vdW": 1.79, "RPBE": 1.82, "range": "0.06 eV, 3% of their mean size (0.03 eV without RPBE)"}, "reaction_energy_eV": {"rev-vdW-DF2": 0.39, "r²SCAN+rVV10": 0.3, "optB88-vdW": 0.4, "RPBE": 0.41, "range": "0.11 eV, 29% of their mean size (0.10 eV without RPBE)", "signs": "agree"}, "rates": {"about": "By transition-state theory, at kT/h over the highest in free energy of the top and the two sides, with no tunnelling, diffusion or count of equivalent paths. Where two fragments meet, a constant is per site, and is to be multiplied by both coverages. The adsorbate's atoms vibrate harmonically on a rigid slab, with imaginary modes and those under 50 cm⁻¹ raised to that, which understates the entropy of what is loosely bound.", "°C": [200, 300, 400], "forward": {"rev-vdW-DF2_zero_point_change_to_the_top_eV": -0.1, "rev-vdW-DF2_prefactor_over_the_top_at_300_°C_per_s": "1.1e+13", "log10_rate_constant_per_s": {"rev-vdW-DF2": [-4.6, -1.5, 0.7], "r²SCAN+rVV10": [-5.0, -1.8, 0.5], "optB88-vdW": [-5.0, -1.8, 0.5], "RPBE": [-5.3, -2.0, 0.3], "range": [0.7, 0.5, 0.4], "range_without_RPBE": [0.4, 0.3, 0.2]}}, "backward": {"rev-vdW-DF2_zero_point_change_to_the_top_eV": -0.01, "rev-vdW-DF2_prefactor_over_the_top_at_300_°C_per_s": "1.4e+12", "log10_rate_constant_per_s": {"rev-vdW-DF2": [-2.3, 0.2, 2.0], "r²SCAN+rVV10": [-3.6, -0.8, 1.1], "optB88-vdW": [-2.6, 0.0, 1.8], "RPBE": [-2.7, -0.1, 1.7], "range": [1.3, 1.0, 0.9], "range_without_RPBE": [1.3, 1.0, 0.9]}}}, "in_rev-vdW-DF2": {"apart": {"CH3N*": "N to 3 Ir", "CH3*": "C to 1 Ir", "N*": "N to 3 Ir"}, "along_the_path": {"before": {"eV_against_the_top_on_the_structures_mesh": -1.59, "parting_C1–N5_Å": 1.47, "bonded": "N to 3 Ir"}, "top": {"eV_against_the_top_on_the_structures_mesh": 0.0, "parting_C1–N5_Å": 1.91, "bonded": "C to 1 Ir; N to 3 Ir"}, "after": {"eV_against_the_top_on_the_structures_mesh": -1.02, "parting_C1–N5_Å": 2.64, "bonded": "C to 1 Ir; N to 3 Ir"}}, "at_the_top": {"bonds_to_the_slab_Å": {"C1–Ir(s)": [2.4], "N5–Ir(s)": [1.97, 1.97, 2.01]}, "own_bonds_Å": {"C1–H2": 1.09, "C1–H3": 1.09, "C1–H4": 1.1}, "bader_charge_e": -0.54, "bader_charges_e": {"C1": -0.02, "H2": 0.07, "H3": 0.07, "H4": 0.07, "N5": -0.74}, "work_function_eV": {"clean": 5.75, "with_it": 5.19}, "d_band_centre_of_the_bonded_atoms_when_clean_eV": -2.13, "largest_move_of_a_slab_atom_Å": 0.14, "wavenumbers_cm-1": "553i 127 195 279 332 462 476 747 871 1156 1366 1369 2898 3056 3139", "structure_Å": "C1 0.00 0.00 2.51; H2 -0.92 -0.36 2.98; H3 0.93 -0.35 2.97; H4 -0.01 1.10 2.42; N5 0.00 -1.38 1.20; Ir(s) -0.01 0.31 0.13; Ir(s) -1.43 -2.13 0.07; Ir(s) 1.42 -2.14 0.07"}}, "run_times": ["a search for a fragment's poses with the learned potential PET-MAD (101 atoms): 263 s on 16 vCPUs (AMD EPYC).", "a search for a step's saddles with the learned potential PET-MAD (101 atoms): 1,067 s on 16 vCPUs (AMD EPYC).", "rev-vdW-DF2 search for a saddle and its ends in our DFT code, with the learned potential PET-MAD choosing the steps (101 atoms): 1,094 s on 16 vCPUs (AMD EPYC).", "rev-vdW-DF2 relaxation of a slab in our DFT code (96 atoms): 58 s on 16 vCPUs (AMD EPYC).", "rev-vdW-DF2 single point on a slab in our DFT code, with a search for lower electronic states, 3 runs (96 to 101 atoms): 30 to 650 s each on 16 vCPUs (AMD EPYC).", "r²SCAN+rVV10 single point on a slab in our DFT code, with a search for lower electronic states, 2 runs (96 to 101 atoms): 206 to 371 s each on 16 vCPUs (AMD EPYC).", "optB88-vdW single point on a slab in our DFT code, with a search for lower electronic states, 2 runs (96 to 101 atoms): 52 to 120 s each on 16 vCPUs (AMD EPYC, Intel Xeon).", "RPBE single point on a slab in our DFT code, with a search for lower electronic states, 2 runs (96 to 101 atoms): 39 to 95 s each on 16 vCPUs (AMD EPYC).", "searches for saddles and their ends with a learned potential, and not DFT (101 atoms): 18 s on one shared H100.", "rev-vdW-DF2 force constants of an adsorbate by finite differences in our DFT code (101 atoms): 1,063 s on 16 vCPUs (AMD EPYC)."]}